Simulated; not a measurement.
{"material": "Cr on GaP(110)", "family": "semiconductors under one contact", "design": {"semiconductor": "GaP", "face": "(110)", "contact": "Cr"}, "name": "Cr on GaP(110)", "semiconductor": "GaP", "semiconductor_face": "(110)", "contact": "Cr", "contact_structure": "bcc", "contact_space_group": "Im-3m", "spin": "none, so any magnetic order is left out", "terminating_element": null, "segregated_element": null, "method": "Periodic cells of alternating semiconductor and contact, each with two interfaces and its own orientation of the contact, which takes the strain. The learned potential PET-MAD chose each cell's endings and arrangement. Our DFT code then relaxed all but the semiconductor's middle in r²SCAN (PAW, 480 eV). A barrier joins r²SCAN's Fermi level to the bulk's HSE06 band edges through the electrostatic potential in that middle, with spin–orbit coupling in the valence edge. It and the interface energy are means of the cell's two interfaces. The interface energy is against the bulk semiconductor and the strained contact, whose strain energy is the learned potential's, at the chemical potentials given, which are in the middle of any range that is left free, and against the pure element for any added atoms. That with no reservoir has each cell at the potentials that favour it least, of those that the two crystals allow. A relaxation has settled once its forces are under 0.12 eV/Å and the next step promises under 0.03 eV, or once they are under 0.35 eV/Å and two steps have gained under 0.03 eV.", "check_against_measurements": {"summary": "The calculated electron barriers were compared with 84 published values, for cleanly laid metals and a few silicides on 16 semiconductors, and their difference between two semiconductors under one contact was 0.42 eV off (root mean square), or 0.38 eV without two partly finished cases. Diamond, SiC, GaN and ZnO were then set aside, as their barriers had been 0.6 to 1.2 eV off in separate checks of changing the contact, and on the other eleven it was 0.30 eV off, against 0.58 eV for predicting none, with barriers that were 0.16 eV too low on average, and nearly 0.4 eV on ZnS, ZnTe and CdTe. The difference between two contacts on one III–V crystal was worse than predicting none, and so was that between two nitrides or other such compounds on Si or Ge. On Ge, counting a later comparison, six of the seven contacts that were calculated under 0.35 eV measure 0.49 to 0.60. The ordered alloys, InAs, GaSb, AlSb, AlP, BP, BAs, BeTe, CdSe, the polar faces of CdS, compound contacts on any of these but Si and Ge, hole barriers, interface energies and the effect of changing the face are unchecked.", "properties": {"electron barrier": {"bar": "missed, with an error in a change of 0.42 eV, against a bar of 0.40 and 1.50 for predicting no change, once two partly finished cases are counted", "least_change_taken_as_resolved": "0.45 eV"}}, "failed": {"a barrier's change between two contacts on one III–V crystal": "an error in a change of 0.22 eV, against a bar of 0.40 and 0.17 for predicting no change", "a barrier's change between two nitrides or other such compounds on Si or Ge": "an error in a change of 0.36 eV, against a bar of 0.40 and 0.26 for predicting no change"}}, "notes": ["every interface is clean and at 0 K; the search lets the outer 3 to 4 Å of each crystal mix, which for a reactive metal can take up most or all of the contact, as that may be only 11 Å thick", "the search is short and can miss the lowest arrangement, and the barriers have no image lowering or band bending", "the k-mesh is shifted to leave out the zone's centre, so states at a band's very edge aren't sampled; a negative barrier means that the Fermi level lies in the band, and its size is rough", "VASP supplied the band edges' small steps from the k-mesh to the true extrema, and the spin–orbit shift"], "caution": "Some of these results are doubtful; see the notes after them.", "electron_barrier_eV": 0.85, "hole_barrier_eV": 1.38, "hse06_band_gap_eV": 2.23, "interface_energy_J_per_m2": 1.1, "interface_energy_with_no_reservoir_J_per_m2": 1.48, "values_are": "means over the cells", "cells_without_a_result": 0, "barrier_standard_error_eV": 0.13, "barrier_standard_error_is": "from these cells' scatter", "chemical_potentials_against_the_elements_eV": {"Ga": -0.53, "P": -0.53, "Cr": 0.0}, "cells": [{"contact_face": "(110)", "contact_strains_percent": [-3.7, -3.7], "area_angstrom2": 42.0, "formula": "Cr50Ga22P27", "electron_barrier_eV": 0.72, "hole_barrier_eV": 1.51, "interface_energy_J_per_m2": 0.89, "rough_electron_barriers_at_the_semiconductors_upper_and_lower_faces_from_the_field_in_its_middle_eV": [0.93, 0.51], "k_mesh": [4, 4, 1], "largest_force_eV_per_angstrom": 0.092, "relaxation_settled": true, "thickest_mixed_layer_angstrom": 0.4, "contact_atoms": 50, "contact_atoms_over_3.6_angstrom_from_the_semiconductors": 26, "structure_from_the_learned_potential": {"lattice_angstrom": [[3.854, 5.45, 0.0], [-3.854, 5.45, 0.0], [-0.093, 5.0, 35.723]], "species": ["Cr", "Cr", "Cr", "Cr", "Cr", "Cr", "Cr", "Cr", "P", "P", "Cr", "Cr", "Cr", "Cr", "Cr", "Cr", "P", "P", "Ga", "Ga", "Ga", "Ga", "P", "P", "Ga", "P", "Ga", "P", "Ga", "P", "Ga", "P", "Ga", "P", "Ga", "P", "Ga", "P", "Ga", "P", "Ga", "P", "Ga", "P", "Ga", "P", "Ga", "P", "Ga", "P", "Ga", "P", "P", "P", "Ga", "Ga", "Ga", "Ga", "P", "P", "Cr", "Cr", "Cr", "Cr", "P", "P", "P", "Cr", "Cr", "Cr", "Cr", "Cr", "Cr", "Cr", "Cr", "Cr", "Cr", "Cr", "Cr", "Cr", "Cr", "Cr", "Cr", "Cr", "Cr", "Cr", "Cr", "Cr", "Cr", "Cr", "Cr", "Cr", "Cr", "Cr", "Cr", "Cr", "Cr", "Cr", "Cr"], "cartesian_positions_angstrom": [[-1.55, 4.631, -13.8], [2.304, 4.631, -13.8], [0.374, 3.246, -13.768], [0.374, 8.696, -13.767], [0.373, 6.014, -13.766], [-3.48, 6.014, -13.767], [2.295, 7.354, -13.724], [-1.559, 7.353, -13.724], [0.399, 4.625, -11.905], [0.399, 10.076, -11.905], [-1.544, 5.944, -11.738], [2.31, 5.944, -11.738], [-1.539, 8.759, -11.706], [-1.539, 3.309, -11.706], [0.354, 7.374, -11.563], [0.354, 1.924, -11.563], [-1.678, 7.344, -9.917], [2.176, 7.344, -9.917], [2.781, 4.761, -9.634], [-1.073, 4.761, -9.635], [-1.841, 8.121, -7.675], [2.012, 8.122, -7.675], [0.068, 4.118, -7.704], [0.068, 9.568, -7.703], [-0.013, -0.004, -5.764], [-1.94, 6.789, -5.776], [-0.013, 5.446, -5.764], [1.914, 6.789, -5.776], [1.927, 2.725, -3.854], [0.0, 9.538, -3.854], [-1.927, 2.725, -3.854], [0.0, 4.088, -3.854], [0.0, 0.0, -1.927], [-1.927, 6.812, -1.927], [0.0, 5.45, -1.927], [1.927, 6.812, -1.927], [-1.927, 8.175, 0.0], [0.0, 9.538, 0.0], [-1.927, 2.725, 0.0], [0.0, 4.088, 0.0], [0.0, 0.0, 1.927], [-1.927, 6.812, 1.927], [0.0, 5.45, 1.927], [1.927, 6.812, 1.927], [1.927, 2.725, 3.854], [0.0, 9.538, 3.854], [-1.927, 2.725, 3.854], [0.0, 4.088, 3.854], [-0.0, 0.002, 5.773], [-1.926, 6.808, 5.766], [-0.012, 5.438, 5.765], [1.913, 6.796, 5.802], [-0.028, 4.031, 7.678], [0.025, 9.57, 7.732], [-1.881, 8.217, 7.633], [1.906, 8.144, 7.738], [-0.187, 5.492, 9.455], [-0.01, 10.978, 9.613], [-2.017, 7.06, 9.662], [1.703, 6.853, 9.724], [0.309, 6.968, 11.641], [-1.686, 5.609, 11.632], [2.322, 5.586, 11.685], [-1.875, 8.288, 11.688], [0.322, 9.403, 11.752], [0.244, 4.356, 11.775], [0.21, 1.502, 12.049], [-1.646, 4.173, 13.638], [2.222, 6.935, 13.695], [0.295, 5.598, 13.725], [-1.663, 6.908, 13.725], [0.254, 8.226, 13.769], [-3.564, 5.476, 13.765], [2.208, 4.201, 13.765], [0.284, 2.883, 13.828], [0.281, 6.907, 15.771], [0.292, 9.628, 15.786], [2.206, 5.548, 15.79], [-1.645, 5.535, 15.782], [0.277, 1.455, 15.79], [-1.651, 2.821, 15.8], [-1.647, 8.27, 15.816], [0.267, 4.19, 15.79], [0.281, 8.267, 17.853], [-3.573, 5.542, 17.848], [2.206, 6.906, 17.851], [-1.647, 6.906, 17.855], [0.278, 2.819, 17.855], [-1.648, 4.181, 17.848], [2.207, 4.18, 17.85], [0.279, 5.544, 17.848], [0.281, 9.63, 19.904], [0.278, 1.455, 19.928], [-1.647, 2.815, 19.9], [-1.647, 8.265, 19.901], [0.28, 4.18, 19.904], [-1.647, 5.545, 19.901], [2.207, 5.545, 19.901], [0.279, 6.905, 19.926]]}, "structure_relaxed_in_r2scan": {"lattice_angstrom": [[3.854, 5.45, 0.0], [-3.854, 5.45, 0.0], [-0.112, 5.027, 35.728]], "species": ["Cr", "Cr", "Cr", "Cr", "Cr", "Cr", "Cr", "Cr", "P", "P", "Cr", "Cr", "Cr", "Cr", "Cr", "Cr", "P", "P", "Ga", "Ga", "Ga", "Ga", "P", "P", "Ga", "P", "Ga", "P", "Ga", "P", "Ga", "P", "Ga", "P", "Ga", "P", "Ga", "P", "Ga", "P", "Ga", "P", "Ga", "P", "Ga", "P", "Ga", "P", "Ga", "P", "Ga", "P", "P", "P", "Ga", "Ga", "Ga", "Ga", "P", "P", "Cr", "Cr", "Cr", "Cr", "P", "P", "P", "Cr", "Cr", "Cr", "Cr", "Cr", "Cr", "Cr", "Cr", "Cr", "Cr", "Cr", "Cr", "Cr", "Cr", "Cr", "Cr", "Cr", "Cr", "Cr", "Cr", "Cr", "Cr", "Cr", "Cr", "Cr", "Cr", "Cr", "Cr", "Cr", "Cr", "Cr", "Cr"], "cartesian_positions_angstrom": [[-1.502, 4.647, -13.772], [2.351, 4.648, -13.771], [0.414, 3.25, -13.773], [0.412, 8.699, -13.773], [0.413, 6.044, -13.772], [-3.441, 6.043, -13.774], [2.337, 7.374, -13.723], [-1.518, 7.372, -13.721], [0.448, 4.637, -11.944], [0.449, 10.085, -11.945], [-1.52, 5.981, -11.742], [2.335, 5.98, -11.742], [-1.508, 8.756, -11.704], [-1.508, 3.307, -11.706], [0.413, 7.372, -11.511], [0.412, 1.92, -11.508], [-1.662, 7.355, -9.895], [2.195, 7.357, -9.897], [2.954, 4.752, -9.731], [-0.9, 4.752, -9.732], [-1.881, 8.112, -7.684], [1.973, 8.112, -7.684], [0.025, 4.088, -7.694], [0.026, 9.538, -7.693], [-0.024, -0.003, -5.775], [-1.951, 6.792, -5.761], [-0.024, 5.447, -5.775], [1.903, 6.792, -5.761], [1.927, 2.725, -3.854], [0.0, 9.538, -3.854], [-1.927, 2.725, -3.854], [0.0, 4.088, -3.854], [0.0, 0.0, -1.927], [-1.927, 6.812, -1.927], [0.0, 5.45, -1.927], [1.927, 6.812, -1.927], [-1.927, 8.175, 0.0], [0.0, 9.538, 0.0], [-1.927, 2.725, 0.0], [0.0, 4.088, 0.0], [0.0, 0.0, 1.927], [-1.927, 6.812, 1.927], [0.0, 5.45, 1.927], [1.927, 6.812, 1.927], [1.927, 2.725, 3.854], [0.0, 9.538, 3.854], [-1.927, 2.725, 3.854], [0.0, 4.088, 3.854], [-0.008, -0.0, 5.785], [-1.933, 6.813, 5.763], [-0.025, 5.43, 5.775], [1.9, 6.794, 5.792], [-0.042, 4.009, 7.655], [0.019, 9.562, 7.724], [-1.886, 8.2, 7.66], [1.899, 8.116, 7.752], [-0.275, 5.48, 9.442], [-0.067, 11.012, 9.592], [-2.098, 7.067, 9.689], [1.611, 6.814, 9.716], [0.355, 7.092, 11.674], [-1.589, 5.656, 11.668], [2.353, 5.631, 11.708], [-1.84, 8.328, 11.682], [0.335, 9.499, 11.74], [0.31, 4.408, 11.836], [0.24, 1.569, 12.032], [-1.617, 4.207, 13.66], [2.248, 6.998, 13.696], [0.321, 5.65, 13.758], [-1.648, 6.965, 13.706], [0.287, 8.289, 13.736], [-3.533, 5.547, 13.766], [2.233, 4.252, 13.741], [0.288, 2.926, 13.833], [0.3, 6.957, 15.784], [0.308, 9.681, 15.8], [2.238, 5.609, 15.797], [-1.618, 5.593, 15.776], [0.308, 1.51, 15.812], [-1.645, 2.873, 15.805], [-1.614, 8.322, 15.818], [0.298, 4.245, 15.799], [0.302, 8.317, 17.872], [-3.547, 5.594, 17.851], [2.23, 6.956, 17.862], [-1.618, 6.958, 17.864], [0.303, 2.868, 17.862], [-1.623, 4.229, 17.861], [2.228, 4.229, 17.857], [0.304, 5.599, 17.854], [0.306, 9.676, 19.908], [0.301, 1.501, 19.926], [-1.622, 2.862, 19.916], [-1.628, 8.31, 19.919], [0.305, 4.225, 19.909], [-1.627, 5.591, 19.909], [2.23, 5.591, 19.909], [0.302, 6.949, 19.926]]}}, {"contact_face": "(100)", "contact_strains_percent": [2.2, -3.7], "area_angstrom2": 63.0, "formula": "Cr73Ga39P43", "electron_barrier_eV": 0.98, "hole_barrier_eV": 1.26, "interface_energy_J_per_m2": 1.31, "rough_electron_barriers_at_the_semiconductors_upper_and_lower_faces_from_the_field_in_its_middle_eV": [1.04, 0.91], "depth_of_the_deepest_atom_whose_bonding_differs_from_the_bulks_angstrom": 3.6, "k_mesh": [6, 2, 1], "largest_force_eV_per_angstrom": 0.048, "relaxation_settled": true, "thickest_mixed_layer_angstrom": 0.3, "contact_atoms": 73, "contact_atoms_over_3.6_angstrom_from_the_semiconductors": 42, "structure_from_the_learned_potential": {"lattice_angstrom": [[0.0, 5.45, 0.0], [-11.561, 0.0, 0.0], [-3.907, -1.98, 38.621]], "species": ["Cr", "Cr", "Cr", "Cr", "Cr", "Cr", "Cr", "Cr", "Cr", "Cr", "Cr", "Cr", "Cr", "Cr", "Cr", "Cr", "Cr", "Cr", "Cr", "Cr", "Cr", "Cr", "Cr", "Cr", "P", "P", "P", "P", "P", "P", "Ga", "Ga", "Ga", "Ga", "Ga", "Ga", "P", "P", "P", "Ga", "P", "Ga", "P", "Ga", "P", "Ga", "P", "Ga", "P", "Ga", "P", "Ga", "P", "Ga", "P", "Ga", "P", "Ga", "P", "Ga", "P", "Ga", "P", "Ga", "P", "Ga", "P", "Ga", "P", "Ga", "P", "Ga", "P", "Ga", "P", "Ga", "P", "Ga", "P", "Ga", "P", "P", "P", "P", "Ga", "Ga", "Ga", "Ga", "Ga", "Ga", "P", "P", "P", "P", "P", "P", "Ga", "Ga", "Ga", "Ga", "Ga", "Ga", "P", "Cr", "P", "P", "P", "Cr", "Cr", "Cr", "Cr", "Cr", "Cr", "Cr", "Cr", "Cr", "Cr", "Cr", "Cr", "Cr", "Cr", "Cr", "Cr", "Cr", "Cr", "Cr", "Cr", "Cr", "Cr", "Cr", "Cr", "Cr", "Cr", "Cr", "Cr", "Cr", "Cr", "Cr", "Cr", "Cr", "Cr", "Cr", "Cr", "Cr", "Cr", "Cr", "Cr", "Cr", "Cr", "Cr", "Cr", "Cr", "Cr", "Cr", "Cr"], "cartesian_positions_angstrom": [[-0.461, 2.602, -14.899], [-3.368, 2.602, -14.899], [-0.463, 5.33, -14.877], [-3.365, 5.33, -14.875], [-6.251, 5.333, -14.785], [-9.138, 5.333, -14.786], [-9.136, 2.605, -14.78], [-6.254, 2.605, -14.779], [-1.914, 1.227, -13.558], [-1.913, 3.96, -13.46], [-4.802, 3.973, -13.409], [-10.586, 3.974, -13.41], [-10.613, 1.237, -13.39], [-4.777, 1.236, -13.389], [-7.694, 3.978, -13.332], [-7.695, 1.244, -13.318], [-0.627, 2.517, -12.142], [-3.206, 2.517, -12.138], [-0.66, 5.4, -12.044], [-3.169, 5.398, -12.042], [-9.235, 2.522, -11.878], [-6.154, 2.524, -11.878], [-9.229, 5.39, -11.884], [-6.164, 5.392, -11.883], [-10.837, 3.901, -11.051], [-4.557, 3.905, -11.049], [-7.697, 3.892, -10.988], [-1.915, 1.327, -10.48], [-9.512, 1.495, -9.736], [-5.872, 1.495, -9.736], [-3.957, 5.637, -9.519], [-11.429, 5.638, -9.524], [-7.692, 5.583, -9.317], [-1.918, 2.676, -7.891], [-5.78, 2.76, -7.703], [-9.62, 2.762, -7.705], [-0.022, 4.103, -7.734], [-3.816, 4.099, -7.73], [-7.699, 4.092, -7.561], [-0.022, -0.016, -5.768], [-1.922, 1.384, -5.866], [-7.703, 0.048, -5.703], [-9.66, 1.363, -5.799], [-3.82, -0.016, -5.767], [-5.745, 1.362, -5.797], [-9.634, 2.725, -3.854], [0.0, 4.088, -3.854], [-5.781, 2.725, -3.854], [-7.708, 4.088, -3.854], [-1.927, 2.725, -3.854], [-3.854, 4.088, -3.854], [-7.708, 0.0, -1.927], [-9.634, 1.362, -1.927], [-3.854, 0.0, -1.927], [-5.781, 1.362, -1.927], [0.0, 0.0, -1.927], [-1.927, 1.362, -1.927], [-5.781, 2.725, 0.0], [-7.708, 4.088, 0.0], [-1.927, 2.725, 0.0], [-3.854, 4.088, 0.0], [-9.634, 2.725, 0.0], [0.0, 4.088, 0.0], [-3.854, 0.0, 1.927], [-5.781, 1.362, 1.927], [0.0, 0.0, 1.927], [-1.927, 1.362, 1.927], [-7.708, 0.0, 1.927], [-9.634, 1.362, 1.927], [-1.927, 2.725, 3.854], [-3.854, 4.088, 3.854], [-9.634, 2.725, 3.854], [0.0, 4.088, 3.854], [-5.781, 2.725, 3.854], [-7.708, 4.088, 3.854], [-0.004, -0.003, 5.775], [-1.927, 1.362, 5.786], [-7.72, -0.0, 5.77], [-9.642, 1.362, 5.787], [-3.85, 0.001, 5.769], [-5.786, 1.351, 5.778], [-3.861, 4.077, 7.69], [-7.717, 4.078, 7.695], [-0.008, 4.078, 7.701], [-5.789, 2.741, 7.678], [-1.925, 2.715, 7.72], [-9.651, 2.715, 7.721], [-3.877, 5.485, 9.562], [-7.707, 5.486, 9.57], [-0.011, 5.383, 9.661], [-5.793, 1.401, 9.621], [-1.938, 1.314, 9.646], [-9.646, 1.317, 9.651], [-0.015, 3.868, 11.474], [-3.909, 4.196, 11.515], [-7.673, 4.207, 11.533], [-5.79, 2.729, 11.563], [-2.101, 2.64, 11.577], [-9.488, 2.642, 11.584], [-0.037, 4.732, 13.631], [-3.018, 4.754, 13.654], [-8.628, 4.755, 13.655], [-5.809, 1.961, 13.823], [-5.846, 4.68, 13.849], [-2.841, 1.997, 13.909], [-8.781, 1.998, 13.916], [-0.033, 2.0, 14.228], [-7.215, 0.653, 15.189], [-4.408, 0.661, 15.198], [-7.221, 3.31, 15.211], [-1.526, 0.6, 15.242], [-4.401, 3.304, 15.22], [-10.104, 0.601, 15.243], [-1.539, 3.357, 15.293], [-10.089, 3.358, 15.294], [-2.942, 4.716, 16.633], [-8.685, 4.716, 16.636], [-5.812, 4.714, 16.637], [-2.92, 1.987, 16.654], [-8.71, 1.987, 16.658], [-0.032, 1.986, 16.671], [-5.812, 1.986, 16.648], [-0.033, 4.715, 16.688], [-7.261, 0.619, 18.058], [-7.263, 3.352, 18.061], [-4.372, 0.619, 18.059], [-4.371, 3.353, 18.063], [-10.153, 0.623, 18.093], [-1.48, 0.623, 18.093], [-1.478, 3.352, 18.102], [-10.155, 3.352, 18.102], [-8.708, 4.711, 19.497], [-5.818, 4.711, 19.473], [-2.927, 4.712, 19.496], [-0.037, 4.712, 19.53], [-8.712, 1.986, 19.502], [-5.818, 1.985, 19.478], [-2.923, 1.986, 19.501], [-0.037, 1.986, 19.518], [-10.158, 3.349, 20.958], [-7.268, 3.347, 20.906], [-4.37, 3.347, 20.907], [-1.48, 3.349, 20.958], [-10.157, 0.624, 20.959], [-7.267, 0.624, 20.902], [-4.371, 0.624, 20.902], [-1.48, 0.624, 20.959], [-0.039, 1.988, 22.408], [-8.715, 1.986, 22.367], [-5.82, 1.986, 22.324], [-2.924, 1.986, 22.367], [-0.039, 4.712, 22.41], [-8.715, 4.71, 22.364], [-5.82, 4.709, 22.295], [-2.924, 4.71, 22.363]]}, "structure_relaxed_in_r2scan": {"lattice_angstrom": [[0.0, 5.45, 0.0], [-11.561, 0.0, 0.0], [-3.896, -2.02, 38.577]], "species": ["Cr", "Cr", "Cr", "Cr", "Cr", "Cr", "Cr", "Cr", "Cr", "Cr", "Cr", "Cr", "Cr", "Cr", "Cr", "Cr", "Cr", "Cr", "Cr", "Cr", "Cr", "Cr", "Cr", "Cr", "P", "P", "P", "P", "P", "P", "Ga", "Ga", "Ga", "Ga", "Ga", "Ga", "P", "P", "P", "Ga", "P", "Ga", "P", "Ga", "P", "Ga", "P", "Ga", "P", "Ga", "P", "Ga", "P", "Ga", "P", "Ga", "P", "Ga", "P", "Ga", "P", "Ga", "P", "Ga", "P", "Ga", "P", "Ga", "P", "Ga", "P", "Ga", "P", "Ga", "P", "Ga", "P", "Ga", "P", "Ga", "P", "P", "P", "P", "Ga", "Ga", "Ga", "Ga", "Ga", "Ga", "P", "P", "P", "P", "P", "P", "Ga", "Ga", "Ga", "Ga", "Ga", "Ga", "P", "Cr", "P", "P", "P", "Cr", "Cr", "Cr", "Cr", "Cr", "Cr", "Cr", "Cr", "Cr", "Cr", "Cr", "Cr", "Cr", "Cr", "Cr", "Cr", "Cr", "Cr", "Cr", "Cr", "Cr", "Cr", "Cr", "Cr", "Cr", "Cr", "Cr", "Cr", "Cr", "Cr", "Cr", "Cr", "Cr", "Cr", "Cr", "Cr", "Cr", "Cr", "Cr", "Cr", "Cr", "Cr", "Cr", "Cr", "Cr", "Cr", "Cr", "Cr"], "cartesian_positions_angstrom": [[-0.462, 2.643, -14.897], [-3.374, 2.643, -14.897], [-0.463, 5.366, -14.864], [-3.373, 5.366, -14.864], [-6.263, 5.361, -14.784], [-9.134, 5.361, -14.784], [-9.137, 2.63, -14.78], [-6.26, 2.63, -14.78], [-1.918, 1.291, -13.545], [-1.918, 4.021, -13.477], [-4.807, 4.004, -13.408], [-10.59, 4.004, -13.409], [-10.619, 1.268, -13.413], [-4.777, 1.267, -13.413], [-7.698, 4.005, -13.335], [-7.698, 1.267, -13.363], [-0.617, 2.558, -12.144], [-3.219, 2.558, -12.143], [-0.63, 5.447, -12.024], [-3.206, 5.446, -12.023], [-9.244, 2.512, -11.883], [-6.154, 2.512, -11.884], [-9.226, 5.398, -11.889], [-6.171, 5.398, -11.889], [-10.832, 3.916, -11.038], [-4.565, 3.916, -11.038], [-7.699, 3.874, -10.992], [-1.918, 1.359, -10.542], [-9.522, 1.514, -9.73], [-5.877, 1.514, -9.73], [-3.941, 5.656, -9.504], [-11.458, 5.656, -9.504], [-7.7, 5.568, -9.329], [-1.922, 2.6, -7.986], [-5.786, 2.76, -7.703], [-9.62, 2.761, -7.703], [-0.033, 4.081, -7.743], [-3.812, 4.081, -7.742], [-7.703, 4.099, -7.551], [-0.037, -0.02, -5.785], [-1.924, 1.39, -5.863], [-7.705, 0.061, -5.705], [-9.664, 1.363, -5.791], [-3.811, -0.02, -5.785], [-5.746, 1.363, -5.79], [-9.634, 2.725, -3.854], [0.0, 4.088, -3.854], [-5.781, 2.725, -3.854], [-7.708, 4.088, -3.854], [-1.927, 2.725, -3.854], [-3.854, 4.088, -3.854], [-7.708, 0.0, -1.927], [-9.634, 1.362, -1.927], [-3.854, 0.0, -1.927], [-5.781, 1.362, -1.927], [0.0, 0.0, -1.927], [-1.927, 1.362, -1.927], [-5.781, 2.725, 0.0], [-7.708, 4.088, 0.0], [-1.927, 2.725, 0.0], [-3.854, 4.088, 0.0], [-9.634, 2.725, 0.0], [0.0, 4.088, 0.0], [-3.854, 0.0, 1.927], [-5.781, 1.362, 1.927], [0.0, 0.0, 1.927], [-1.927, 1.362, 1.927], [-7.708, 0.0, 1.927], [-9.634, 1.362, 1.927], [-1.927, 2.725, 3.854], [-3.854, 4.088, 3.854], [-9.634, 2.725, 3.854], [0.0, 4.088, 3.854], [-5.781, 2.725, 3.854], [-7.708, 4.088, 3.854], [-0.003, 0.005, 5.784], [-1.929, 1.374, 5.794], [-7.717, 0.006, 5.782], [-9.639, 1.374, 5.794], [-3.852, 0.007, 5.781], [-5.784, 1.365, 5.785], [-3.86, 4.101, 7.71], [-7.714, 4.102, 7.714], [-0.006, 4.106, 7.715], [-5.788, 2.758, 7.692], [-1.926, 2.737, 7.737], [-9.647, 2.736, 7.737], [-3.873, 5.496, 9.613], [-7.706, 5.497, 9.618], [-0.009, 5.421, 9.682], [-5.79, 1.418, 9.631], [-1.94, 1.34, 9.653], [-9.639, 1.344, 9.656], [-0.015, 3.913, 11.475], [-3.901, 4.211, 11.566], [-7.679, 4.222, 11.582], [-5.792, 2.73, 11.58], [-2.073, 2.624, 11.626], [-9.512, 2.632, 11.628], [-0.034, 4.748, 13.646], [-2.986, 4.758, 13.709], [-8.647, 4.759, 13.714], [-5.809, 1.937, 13.843], [-5.828, 4.578, 13.72], [-2.846, 1.971, 13.944], [-8.778, 1.973, 13.946], [-0.034, 1.923, 14.019], [-7.198, 0.634, 15.218], [-4.425, 0.633, 15.224], [-7.213, 3.312, 15.2], [-1.502, 0.596, 15.291], [-4.411, 3.31, 15.206], [-10.125, 0.598, 15.289], [-1.49, 3.326, 15.29], [-10.138, 3.327, 15.29], [-2.946, 4.695, 16.64], [-8.681, 4.696, 16.64], [-5.813, 4.7, 16.624], [-2.915, 1.972, 16.633], [-8.712, 1.972, 16.635], [-0.033, 1.967, 16.607], [-5.813, 1.972, 16.624], [-0.033, 4.691, 16.666], [-7.259, 0.608, 18.051], [-7.262, 3.343, 18.051], [-4.369, 0.607, 18.052], [-4.366, 3.343, 18.052], [-10.152, 0.614, 18.084], [-1.475, 0.613, 18.085], [-1.476, 3.336, 18.084], [-10.151, 3.337, 18.084], [-8.708, 4.703, 19.472], [-5.814, 4.704, 19.456], [-2.92, 4.703, 19.472], [-0.033, 4.703, 19.491], [-8.71, 1.978, 19.469], [-5.814, 1.979, 19.447], [-2.918, 1.978, 19.469], [-0.033, 1.977, 19.476], [-10.157, 3.345, 20.925], [-7.268, 3.346, 20.885], [-4.36, 3.346, 20.885], [-1.471, 3.345, 20.925], [-10.155, 0.618, 20.927], [-7.264, 0.62, 20.874], [-4.364, 0.62, 20.874], [-1.473, 0.618, 20.927], [-0.033, 1.979, 22.372], [-8.716, 1.982, 22.332], [-5.814, 1.984, 22.287], [-2.912, 1.983, 22.332], [-0.033, 4.704, 22.353], [-8.718, 4.708, 22.32], [-5.814, 4.708, 22.274], [-2.91, 4.708, 22.32]]}}], "notes_on_the_results": {"notes": ["in cells 1 and 2 the two interfaces together are rich in the semiconductor's anions, as the search could choose among a face's endings and add atoms; a real contact with fewer to draw on could have another barrier", "the search could add or remove atoms at the chemical potentials given, as if from a reservoir, and the interface energy includes what that gained; had the two crystals been their only source, with pure elements left over, the same cells would give 1.48 J/m², or less if those elements reacted in turn"]}, "run_times": ["structure search with the learned potential PET-MAD, 4 runs (99 to 228 atoms): 338 to 680 s each on 16 vCPUs (AMD EPYC, Intel Xeon).", "r²SCAN relaxation in our DFT code, 2 runs (99 to 155 atoms): 191 to 445 s each on 16 vCPUs (AMD EPYC, Intel Xeon).", "r²SCAN single point in our DFT code (99 atoms): 452 s on 16 vCPUs (AMD EPYC).", "r²SCAN single point in our DFT code (155 atoms): 160 s on 16 vCPUs (AMD EPYC)."]}